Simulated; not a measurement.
{"formula": "Sr2Rh4CuSn3", "space_group": "P-4m2", "property": "Bader charges", "method": {"name": "r²SCAN, with Bader's analysis of the density", "program": "our DFT code", "known_error": "In our tests on over 100 crystals, our DFT code's and VASP's mean charges of an element differed by 0.01 e in the median, and by about 0.3 e at most, in perchlorates, where our DFT code's match a calculation with all the electrons."}, "notes": ["Sites are numbered by element in the order of the structure's list, and are given only where an element's atoms differ by 0.05 e or more.", "A Bader charge is not an oxidation state: in a salt it's usually smaller, and in an alloy it also counts how the atoms share the space.", "Our own script averages the atoms' charges, and gives any maximum of the density on a bond between two like atoms of a non-metal or metalloid to those atoms.", "Electrons between the atoms, as in an electride, count as an atom's unless the density has a maximum there.", "The values leave out spin–orbit coupling."], "values": {"mean_charges_e": {"Sr": 1.41, "Rh": -0.88, "Cu": -0.04, "Sn": 0.25}, "charges_of_unlike_sites_e": {"Rh1": -0.77, "Rh2": -0.76, "Rh3": -1.0, "Sn1": 0.3, "Sn2": 0.22}, "mean_basin_volumes_Å3": {"Sr": 18.5, "Rh": 23.2, "Cu": 16.0, "Sn": 21.9}}, "structure": {"cell": {"a": 4.437, "c": 10.742}, "sites": [["Sr", "2g", 0, 0.5, 0.2556], ["Rh", "1a", 0, 0, 0], ["Rh", "1b", 0.5, 0.5, 0], ["Rh", "2g", 0, 0.5, 0.6263], ["Cu", "1c", 0.5, 0.5, 0.5], ["Sn", "1d", 0, 0, 0.5], ["Sn", "2g", 0, 0.5, 0.8709]], "relaxed_in": "r²SCAN", "starting_structure": "a calculated one from the Alexandria database"}, "ground_state": {"method": "r²SCAN", "program": "our DFT code", "energy_above_hull_meV_per_atom": 23, "magnetic_order": "none"}, "run_times": {"this_property": ["Our DFT code, r²SCAN single point with Bader charges (10 atoms, 432 k-points): 40 s on 4 vCPUs (AMD EPYC)."]}}